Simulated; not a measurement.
{"material": "amorphous Al₄₈Hf₄₂Si₅Zr₅ oxynitride with 33% N", "nominal_atomic_percent": {"Al": 19.12, "Hf": 16.73, "N": 19.86, "O": 40.31, "Si": 1.99, "Zr": 1.99}, "how_its_cells_were_made": "The learned potential PET-MAD-S 1.6 cooled 6 melts of about 99 atoms (starting temperature 4000 to 4500 K) at 89 to 98 K/ps, with its pressure corrected to DFT's, to 45% of their starting temperature, and then to 300 K in a few ps. VASP, in r²SCAN+rVV10 without spin, then relaxed each glass's atoms and volume at 0 K. Springs kept the hot anions from pairing. So fast a quench leaves more disorder than a real glass has, and the composition may really crystallise or unmix.", "cells": 6, "density": {"method": "The volume that VASP's r²SCAN+rVV10 gave after the learned potential's quench.", "known_error": "It was 4% from the measured density (root mean square) in 45 oxide glasses and dense films.", "g_per_cm3": 6.41}, "thermal_conductivity": {"method": "Calculated by the harmonic theory of Allen and Feldman, in r²SCAN+rVV10 without spin, by our plane-wave PAW DFT code. That relaxed each cell's atoms again at its volume, to 0.003 eV/Å, and found its force constants by perturbation theory, at 500 eV and Γ. They were interpolated to 4×4×4 wavevectors, with the long-ranged forces of the Born charges. A mode's diffusivity sums its couplings to the others by the heat flux, and we gave that sum's delta function a Gaussian's standard deviation of 1.3 to 1.4 meV, which is four spacings of the lower half of the modes. The modes have Bose–Einstein statistics, and the structure is frozen at every temperature. Anharmonicity, the long free paths of sound waves, any electrons' heat and a film's interfaces are left out.", "known_error": "It usually reads low, and it failed its check on films. For about 55 bulk oxide glasses at room temperature, it gave a median 0.8 of the measured value, and 0.65 to 1.1 for eight in ten. About a quarter of those were measured as diffusivities, which we multiplied by our own heat capacities. For 19 oxide and nitride films the median was 0.8 too, but that range was 0.5 to 1.6, and it predicted the changes between one laboratory's films no better than assuming none. In–Zn and In–Ga–Zn oxides read 0.45 to 0.75, and no oxide of Hf or Zr could be checked. Other temperatures are nearly unchecked, and the cold values can be much lower still, as Si₃N₄'s was at 100 K.", "numerical_tests": "In tests on three to fourteen oxide cells each, other k-points, a higher cutoff or HSE06 moved the value at 300 K by under 2%. Twice the atoms moved Al₂O₃'s by 2%, and SiO₂'s by −1 ± 8%. VASP's force constants, with our own sum, agreed within 3% in two cells.", "at_300_k_w_per_m_k": 0.811, "its_standard_error_over_the_cells": 0.01, "by_cell_at_300_k_w_per_m_k": {"1": 0.792, "2": 0.85, "3": 0.786, "4": 0.841, "5": 0.787, "6": 0.813}, "thermal_diffusivity_at_300_k_mm2_per_s": 0.34, "by_temperature_w_per_m_k": {"100 K": 0.34, "150 K": 0.503, "200 K": 0.635, "250 K": 0.736, "300 K": 0.811, "400 K": 0.91, "500 K": 0.967, "600 K": 1.0}}, "minimum_thermal_conductivity": {"method": "Cahill and Pohl's formula, for comparison, with the speeds of sound from Voigt's averages of VASP's r²SCAN+rVV10 elastic constants. For those a learned potential proposed how the ions follow a strain.", "known_error": "For about 75 oxides and nitrides, the value at 300 K was a median 1.0 times the measured one, and 0.7 to 1.6 for eight in ten. Such cells' Young's moduli average about a fifth under the measured ones, so the speeds are probably a tenth low.", "longitudinal_and_transverse_speeds_km_per_s": [5.73, 3.05], "at_300_k_w_per_m_k": 1.1, "at_high_temperature_w_per_m_k": 1.3}, "thermodynamics": {"method": "Our harmonic sums over the same r²SCAN+rVV10 modes of our DFT code, at constant volume.", "known_error": "They weren't checked against measurements. They leave out anharmonicity, expansion, the glass transition and the configurational entropy.", "heat_capacity_j_per_g_k": {"100 K": 0.134, "150 K": 0.212, "200 K": 0.278, "250 K": 0.331, "300 K": 0.372, "400 K": 0.427, "500 K": 0.46, "600 K": 0.481}, "vibrational_entropy_at_300_k_j_per_k_and_mole_of_atoms": 16.7, "zero_point_energy_mev_per_atom": 80.5}, "vibrations": {"method": "Our sums over the same harmonic r²SCAN+rVV10 modes and Allen–Feldman diffusivities of our DFT code, with the cells pooled. A participation ratio is 1 where all atoms share a mode's energy equally.", "known_error": "They weren't checked against measurements. In four cells of various glasses, VASP's wavenumbers agreed within about 5 cm⁻¹ (root mean square). So small a cell describes the lowest band poorly, and overstates a localised mode's participation ratio.", "columns": ["per cent of the modes", "their mean diffusivity in mm²/s", "per cent of the conductivity at 300 K", "their mean participation ratio at Γ", "per cent of the infrared intensity at Γ, by the Born charges of every cell"], "by_wavenumber_per_cm": {"0 to 100": [6.9, 0.564, 16.4, 0.16, 0.7], "100 to 200": [14.5, 0.334, 19.6, 0.25, 3.0], "200 to 300": [13.6, 0.335, 17.2, 0.38, 8.1], "300 to 400": [13.3, 0.344, 15.4, 0.39, 12.6], "400 to 500": [13.1, 0.328, 12.5, 0.37, 17.7], "500 to 600": [12.2, 0.279, 8.3, 0.33, 21.3], "600 to 700": [9.6, 0.278, 5.3, 0.29, 15.3], "700 to 800": [8.1, 0.255, 3.3, 0.23, 10.9], "800 to 900": [5.8, 0.213, 1.5, 0.15, 6.1], "900 to 1000": [2.6, 0.134, 0.3, 0.07, 3.5], "1000 to 1100": [0.2, 0.034, 0.0, 0.03, 0.5], "1100 to 1200": [0.1, 0.015, 0.0, 0.02, 0.3]}}, "dielectric_response": {"method": "Perturbation theory in r²SCAN+rVV10 by our DFT code, on a shifted 2×2×2 mesh, with the ions' part from the harmonic modes at Γ. One soft mode can dominate that part in a cell, so these are medians over every cell.", "known_error": "These weren't themselves checked against measurements. In 356 oxide cells both constants were a median 2% above those of a method in VASP, whose static constant erred by about 25% against measured oxides. That one was 1.6 to 1.8 times too high for five of nine films with much La or Zr, and only 0.4 to 0.6 of the four highest measured constants, those of Nb₂O₅, SrTa₂O₆, LaLuO₃ and a bismuth borate.", "electronic_dielectric_constant": 4.26, "static_dielectric_constant": 14.8, "mean_born_charges_e": {"Al": 2.89, "Hf": 4.58, "N": -2.76, "O": -2.28, "Si": 3.26, "Zr": 4.66}}, "run_times": ["r²SCAN+rVV10 relaxation, perturbation theory with a field and Allen–Feldman sums in our DFT code, 6 runs (98 to 103 atoms): 580 to 772 s each on 16 vCPUs (AMD EPYC)."]}